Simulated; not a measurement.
{"step": "H2* → 2 H*", "covered_by": "N(CH3)2*, 3 in the cell, or 3.0 a nm²", "face": "RhAl(110)", "about": "Part of a network of reactions for the thermal atomic layer deposition of RhAl on itself. The slab was cut from the crystal at rev-vdW-DF2's lattice (a = 2.990 Å), and is 6.4 Å thick, with its lowest 50% of atoms held and Al and Rh outermost. In rev-vdW-DF2 it had the lowest surface energy of 8 endings of 5 low-index faces that aren't polar, each in its smallest cell, at chemical potentials midway between those of the film's equilibria with its two neighbouring solids. In rev-vdW-DF2's tests of this slab with Cl, CO and an adatom, a finer k-mesh than the energies' moved an energy of adsorption by up to 0.04 eV (2.3%), a wider cell (where the site was the same) by 0.009 eV (0.5%), and more held layers by 0.06 eV (3.7%), where the percentages are of those energies' mean size.", "method": "Plane-wave PAW DFT in our DFT code. rev-vdW-DF2 made the structures and vibrations, from starts that learned potentials proposed, and r²SCAN+rVV10, optB88-vdW and RPBE are single points on those structures. optB88-vdW is close kin to rev-vdW-DF2, so their agreement shows little. RPBE has no dispersion, so it binds large fragments too weakly, to the slab and to each other. A star marks what is adsorbed. Energies are electronic, with no zero-point energy unless they say so. PET-MAD ran with D3 dispersion. The slab is Al32Rh32, with its lowest 32 atoms held, in a cell of 1.01 nm² by 22.5 Å, with a dipole correction. Its k-mesh is 2×2 shifted for structures and 3×3 for energies, which are extrapolated from a Gaussian smearing of 0.2 eV. Each energy had a search for lower electronic states. rev-vdW-DF2's also tested for a magnet, and the other methods have spin only where it found one. In a bond or a structure the slab's atoms are marked (s) and the layer's (l), and z is from the slab's highest atom under the layer alone. Atoms count as bonded within 1.22 times the sum of their covalent radii plus 0.1 Å, and hollows of different stacking aren't told apart. Wavenumbers are with the slab held still, so by the reduced mass the stretch of a bond to one of its atoms is too low, by up to about half where that atom is much the lighter. The layer is held still too, so the stretch of a heavy atom's bond to one of its light atoms can be several times too low. The layer's copies are spectators, and whatever the equation names is added to them. Every structure has that same count, which stay whole on the slab but are arranged anew, and its energy is taken against the layer alone, as its own search arranged it, which needn't be the lowest way. What is added can squeeze the spectators into the rest of a small cell, which can cost more than on a wide face at this coverage. Only a metal atom that is added, bare or in a complex, may bond to spectators, and not if one of its ligands is their like. Any other bond to one counts as another species, and so as another step. Whether such a layer would form, or last at a process's temperature, isn't tested here. Each reactant and product is at its lowest found, in a cell of its own with the whole layer. But H2* was sought by landing the free molecule, so a lower form may lie behind a barrier. A path may pass through such a form, and the values still count from the given one.", "the_layer_alone_in_rev-vdW-DF2": {"copies_by_their_bonds": {"N to 1 Al and 1 Rh": 3}}, "search": "The learned potential PET-MAD began 18 scans and 40 guesses with the bonds half made, tried tops in 64 further arrangements of the spectators, and refined the lowest. DFT tried 2 of its lowest paths, and a lower one may exist. Moves between sites, of the spectators too, are taken to be faster than the step.", "known_errors": ["Against 15 barriers of small molecules on Ru, Rh, Ir and NiAl, derived from measurements (three are those of functionals that match molecular beams, one of them RPBE), the mean absolute error was 0.41 eV (46% of the mean size) in rev-vdW-DF2, 0.50 (55%) in r²SCAN+rVV10, 0.35 (39%) in optB88-vdW and 0.16 (18%) in RPBE. On average rev-vdW-DF2 put the 7 from the gas 0.56 eV (77%) too low, the 5 splittings on the surface 0.29 eV (31%) too low and the 3 recombinations 0.28 eV (22%) too high. In rev-vdW-DF2, 29 differences between them of over 0.2 eV (0.87 on average) were 58% off, and 86% had the right sign. So rev-vdW-DF2 missed our pass mark (0.2 eV and 25%, with differences under 50% off and 85% right in sign). RPBE met it. Trends between faces are barely tested. No measured case had a halogen, a precursor or a large ligand, or was on Mo or a silicide.", "That check is of clean faces. Among spectators only two values were checked, water's binding among O on Ru and CO's barrier to burning among O on Rh (with 0.44 of a layer, against the measured 0.5), and the mean absolute error was 0.18 eV (20% of the mean size) in rev-vdW-DF2, 0.33 (37%) in r²SCAN+rVV10, 0.18 (21%) in optB88-vdW and 0.27 (30%) in RPBE. These are too few for a pass.", "A lower arrangement may exist. A fragment that is no step's reactant has seldom had such a start.", "Of 161 random states and tops on covered faces, a search twice as long from another seed found one lower by over 0.1 eV for 29 (18%), by 1.12 eV at most, and only a higher one for 25. It found one for 1 of the 2 that had none.", "In 14 random cases with no spin in the narrower cells, VASP's r²SCAN+rVV10 gave the saddles' heights over their two ends within 0.008 eV of this program's on average (1.0% of their mean size), and 0.04 eV at worst."], "outcome": "The top is a saddle that was converged on DFT's forces, with a negative curvature along its mode. DFT relaxations from its two sides gave the structures before and after it. Those could stop at 0.05 eV/Å, so either may be a shelf and no true minimum.", "top_above_the_reactants_eV": {"covered": {"rev-vdW-DF2": 0.01, "r²SCAN+rVV10": -0.01, "optB88-vdW": 0.03, "RPBE": 0.02, "range": "0.04 eV, of values near zero (0.04 eV without RPBE)"}, "clean": {"rev-vdW-DF2": 0.01, "r²SCAN+rVV10": 0.0, "optB88-vdW": 0.03, "RPBE": 0.02}}, "top_above_the_free_molecule_eV": {"covered": {"rev-vdW-DF2": -0.29, "r²SCAN+rVV10": -0.5, "optB88-vdW": -0.17, "RPBE": -0.13, "range": "0.37 eV, 136% of their mean size (0.33 eV without RPBE)", "signs": "agree"}, "clean": {"rev-vdW-DF2": -0.51, "r²SCAN+rVV10": -0.72, "optB88-vdW": -0.38, "RPBE": -0.28}}, "top_above_the_products_eV": {"covered": {"rev-vdW-DF2": 0.69, "r²SCAN+rVV10": 0.71, "optB88-vdW": 0.72, "RPBE": 0.58, "range": "0.14 eV, 21% of their mean size (0.03 eV without RPBE)"}, "clean": {"rev-vdW-DF2": 0.48, "r²SCAN+rVV10": 0.49, "optB88-vdW": 0.48, "RPBE": 0.45}}, "reaction_energy_eV": {"covered": {"rev-vdW-DF2": -0.68, "r²SCAN+rVV10": -0.72, "optB88-vdW": -0.7, "RPBE": -0.56, "range": "0.16 eV, 24% of their mean size (0.04 eV without RPBE)", "signs": "agree"}, "clean": {"rev-vdW-DF2": -0.47, "r²SCAN+rVV10": -0.49, "optB88-vdW": -0.45, "RPBE": -0.43}}, "rise_of_the_top_from_the_clean_face_eV": {"rev-vdW-DF2": 0.22, "r²SCAN+rVV10": 0.22, "optB88-vdW": 0.21, "RPBE": 0.15, "range": "0.07 eV, 35% of their mean size (0.01 eV without RPBE)", "signs": "agree"}, "entrance": "PET-MAD pressed the molecule through the layer onto the slab and lifted it off in several ways, and DFT relaxed only the highest point of the lowest one or two, with the height of its centre held and springs that keep its bonds from stretching far, which can raise it. A point whose layer then moved by over 0.8 Å is passed over, so the easiest way in may be lower. It lay 5.1 Å from the slab, and at -0.05 eV against the free molecule in rev-vdW-DF2. So no clear barrier over the gas was seen, but the potential may hide one further in.", "rates": {"about": "By transition-state theory, at kT/h over the highest in free energy of the top and the two sides, with no tunnelling, diffusion or count of equivalent paths. Where two fragments meet, a constant is per site, and is to be multiplied by both coverages. The adsorbate's atoms vibrate harmonically on a rigid slab, with imaginary modes and those under 50 cm⁻¹ raised to that, which understates the entropy of what is loosely bound. They leave out the layer's own vibrations and the entropy of its arrangements.", "°C": [200, 300, 400], "forward": "In every method its free energy only falls, so it's at the theory's ceiling of kT/h, about 1e13 per s.", "backward": {"rev-vdW-DF2_zero_point_change_to_the_top_eV": 0.01, "rev-vdW-DF2_prefactor_over_the_top_at_300_°C_per_s": "3.5e+12", "log10_rate_constant_per_s": {"rev-vdW-DF2": [4.7, 6.1, 7.1], "r²SCAN+rVV10": [4.3, 5.8, 6.8], "optB88-vdW": [4.5, 6.0, 7.0], "RPBE": [6.0, 7.2, 8.0], "range": [1.7, 1.4, 1.2], "range_without_RPBE": [0.4, 0.3, 0.3]}}, "from_the_gas": {"about": "Of an ideal gas that is trapped at every collision, and then either leaves or takes this step, on 15 sites a nm². It assumes a free way to where the path begins, which may be a ready hole in the layer, so the real chance may be orders of magnitude lower.", "collisions_per_site_and_s_at_10_Pa": [57000.0, 52000.0, 48000.0], "log10_chance_per_collision_if_the_way_in_is_free": {"rev-vdW-DF2": [0.0, -0.1, -0.1], "r²SCAN+rVV10": [0.0, 0.0, 0.0], "optB88-vdW": [-0.2, -0.3, -0.4], "RPBE": [-0.5, -0.6, -0.6], "range": [0.5, 0.6, 0.6], "range_without_RPBE": [0.2, 0.3, 0.4]}}}, "in_rev-vdW-DF2": {"apart": {"H2*": "H to 1 Rh (×2)", "H*": "H to 1 Rh"}, "along_the_path": {"before": {"eV_against_the_top_on_the_structures_mesh": -0.02, "parting_H1–H2_Å": 0.94, "bonded": "H to 1 Rh (×2)"}, "top": {"eV_against_the_top_on_the_structures_mesh": 0.0, "parting_H1–H2_Å": 1.16, "bonded": "H to 1 Rh (×2)"}, "after": {"eV_against_the_top_on_the_structures_mesh": -0.2, "parting_H1–H2_Å": 2.1, "bonded": "H to 1 Rh (×2)"}}, "at_the_top": {"bonds_to_the_slab_Å": {"H1–Rh(s)": [1.63], "H2–Rh(s)": [1.63]}, "bader_charge_e": -0.12, "bader_charges_e": {"H1": -0.06, "H2": -0.06}, "work_function_eV": {"the_layer_alone": 3.71, "with_it": 3.54}, "wavenumbers_cm-1": "712i 223 376 408 1884 1894", "to_the_nearest_spectators_Å": ["H1–H(l) 2.57", "H2–H(l) 2.66", "H1–H(l) 2.75"], "structure_Å": "H1 0.00 0.00 1.26; H2 0.98 -0.61 1.27; Rh(s) 0.52 -0.30 -0.26; H(l) -2.28 -0.98 1.95; H(l) 0.82 -3.18 1.97; H(l) -0.05 2.65 1.97"}}, "doubts": ["Some of these results are doubtful; see the notes after them."], "notes_on_the_results": {"doubts": ["On PET-MAD 11 of 56 starts of H2* broke up, so it may split where it reaches the slab, as most of those starts put it in a ready hole in the layer. Its state is only the lowest that stayed whole.", "On PET-MAD 6 of 40 starts of H2* on the clean face broke up, so it may split as it lands. Its state is only the lowest that stayed whole."]}, "run_times": ["a search for a fragment's layers with the learned potential PET-MAD (136 atoms): 3,224 s on 16 vCPUs (AMD EPYC).", "anneals by molecular dynamics, and relaxations with a learned potential, and not DFT (91 atoms): 110 s on one shared H100.", "relaxations with a learned potential, and not DFT (91 atoms): 2 s on one shared H100.", "rev-vdW-DF2 relaxation of a slab in our DFT code, 5 runs (91 atoms): 65 to 110 s each on 16 vCPUs (AMD EPYC, Intel Xeon).", "rev-vdW-DF2 single point on a slab in our DFT code, with a search for lower electronic states, 4 runs (91 to 93 atoms): 28 to 298 s each on 16 vCPUs (AMD EPYC, Intel Xeon).", "a search for a fragment's poses with the learned potential PET-MAD (66 atoms): 281 s on 16 vCPUs (Intel Xeon).", "a search for a step's saddles with the learned potential PET-MAD, 2 runs (66 to 93 atoms): 519 to 1,671 s each on 16 vCPUs (AMD EPYC).", "a search for a fragment's poses among spectators with the learned potential PET-MAD (93 atoms): 619 s on 16 vCPUs (Intel Xeon).", "rev-vdW-DF2 search for a saddle and its ends in our DFT code, with the learned potential PET-MAD choosing the steps (93 atoms): 348 s on 16 vCPUs (AMD EPYC).", "r²SCAN+rVV10 single point on a slab in our DFT code, with a search for lower electronic states, 2 runs (91 to 93 atoms): 138 to 264 s each on 16 vCPUs (Intel Xeon).", "optB88-vdW single point on a slab in our DFT code, with a search for lower electronic states, 2 runs (91 to 93 atoms): 29 to 46 s each on 16 vCPUs (AMD EPYC, Intel Xeon).", "RPBE single point on a slab in our DFT code, with a search for lower electronic states, 2 runs (91 to 93 atoms): 38 to 42 s each on 16 vCPUs (AMD EPYC, Intel Xeon).", "rev-vdW-DF2 force constants of an adsorbate by finite differences in our DFT code (93 atoms): 125 s on 16 vCPUs (AMD EPYC)."]}